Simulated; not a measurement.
{"title": "HF breaking the Si–Si dimer bond of (*O)(*Si)(*SiH)SiF, with H₂O as the proton's relay, on Si(100)-(2×1), with one H on each dimer atom", "sort": "cleavage of a dimer bond", "process": "chemical etching, by neutral molecules or atoms in a vacuum, with no ions, light or solvent", "equation": "(*O)(*Si)(*SiH)SiF + HF(g) + H₂O(g) → (*O)(*Si)SiF₂ + *SiH₂ + H₂O(g)", "notation": "A star marks an atom that is bound to the rest of the solid, a dot a dangling bond, and (g) one molecule or atom in the gas.", "surface": "Si(100)-(2×1), with one H on each dimer atom. An O atom was put into one of the reacting atom's bonds to the solid. On the reacting Si atom, F took the place of H.", "molecules": ["HF, hydrogen fluoride", "H₂O, water"], "series": [{"series": "A molecule breaks one of a surface atom's bonds (the etchant: HF; the surface: Si(100)-(2×1), with one H on each dimer atom; the site: 1; the bond: to *SiH (a dimer bond); the atom's end groups: F; the atom's bonds to the solid: 3; the O atoms in its back bonds: 1)", "what_changes": "the proton's relay", "here": "H₂O"}, {"series": "A molecule breaks one of a surface atom's bonds (the etchant: HF; the proton's relay: H₂O; the surface: Si(100)-(2×1), with one H on each dimer atom; the site: 1; the atom's end groups: F; the atom's bonds to the solid: 3; the O atoms in its back bonds: 1; the kind of bond: one to the solid)", "what_changes": "the bond", "here": "to *SiH (a dimer bond)"}, {"series": "A molecule breaks one of a surface atom's bonds (the etchant: HF; the proton's relay: H₂O; the surface: Si(100)-(2×1), with one H on each dimer atom; the site: 1; the bond: to *SiH (a dimer bond); the atom's end groups: F; the atom's bonds to the solid: 3)", "what_changes": "the O atoms in its back bonds", "here": "1"}], "method": {"slab": "The slab was cut from the bulk crystal, with 7 atomic layers and an H-capped back. The lowest 2 layers and their H are held. For this record DFT relaxed all but the 32 held atoms of the slab's 81 (Si₅₆H₂₃OF), in a periodic cell of 10.87 by 10.87 Å at 90° (1.18 nm²) that is 27.5 Å high.", "dft": "Plane-wave PAW DFT, with a cutoff of 570 eV (around which the plane waves fade out), a 2×2 mesh of k-points shifted from Γ by 0.5 and 0.5 of a step, Gaussian smearing of 0.01 eV and a dipole correction. Each gas is one molecule in a box, at the same cutoff. Structures were converged on r²SCAN+rVV10's own forces, to 0.03 eV/Å unless a doubt says otherwise, by our optimiser, in which a learned potential only chooses the next point. Each energy is then a single point with a search for lower electronic states, magnetic ones included. The values in HSE06-D3(BJ), rev-vdW-DF2, RPBE and ωB97M-V are such single points on r²SCAN+rVV10's structures, and not those methods' own minima or saddles. RPBE has no dispersion term, so can put a state that dispersion binds, as it does a large adsorbed molecule, far too high.", "search": "Paths were searched with the potential PET-MAD (PET-MAD-S 1.6, learned from r²SCAN without spin), with D3(BJ) added. From 1 choice of reacting atoms it relaxed 179 poses with the bonds half made, tried to climb from 27 of them to saddles, and drove the bonds from 16 other starts, and found 20 paths, repeats included. 6 of the lowest paths were then tried in DFT. The record gives one that runs downhill from the gas if there is one, and otherwise the lowest, preferring those without side reactions. Each saddle has a negative curvature in DFT, and was followed down on both sides. A lower path, or another reaction altogether, may exist. Any barrier between the gas and the path's start wasn't searched for in DFT. Beside those counts, a second search from 40 new starts, with another learned potential, offered DFT two further paths. The lowest product was also sought by a second search, from new starts. Adsorbed forms were then sought again, by 236 relaxations on PET-MAD, this time also keeping those in which a proton passes to a base. DFT relaxed none of the new forms.", "clusters": "A value “on a cluster” is the slab's in ωB97M-V, plus the named method's less ωB97M-V's on H14F2O2Si6, which is cut from each structure around the reacting atoms, with H on its 10 cut bonds. A gas is its own cluster. Those runs are the DFT code's, all-electron and scalar-relativistic, with the functionals in x2c-TZVPPall with added diffuse functions, and with no counterpoise correction. CCSD(T) is on restricted Hartree–Fock orbitals, with a frozen core and frozen natural orbitals, in x2c-TZVPPall, and MP2 adds the step to x2c-QZVPPall with diffuse functions, without extrapolating. Whatever the cluster leaves out, such as most of a molecule's binding by dispersion, stays the hybrid's. As a test of the cut, the change from r²SCAN+rVV10 to ωB97M-V in the barrier differs by 0.04 eV between cluster and slab, or 4% of that value.", "zero_point_terms": "They are harmonic, from the vibrations of 13 atoms at and around the reacting bonds, with all the others held.", "warnings": "The optimiser's points go through the program's interface for dynamics, which can warn of a trajectory's energy whenever the search jumps to an unrelated structure. A real change of electronic state at a given structure shows against its single point, and is then listed as a doubt."}, "known_errors": ["Where 17 saddles from the same search were set against experiments, mostly for small molecules on silicon and metals, r²SCAN+rVV10's energy from the gas was off by 0.38 eV on average (70% of their mean size), and too low in 16. Against seven measured activation energies of eliminations from silanes, halodisilanes and germanes in the gas, r²SCAN+rVV10 with zero-point terms was off by 0.18 eV on average (8%), and missed our mark on the changes between like reactions (0.28 eV off, or about 100% of their mean size). On those molecules ωB97M-V (7%) and CCSD(T) (5%) met our marks. The highest step of one atom's removal didn't predict the measured activation energies of eight whole etches of Si and SiO₂, and missed our mark. Three of those, all by halogens or their atoms, had a stage for which no path to a stable product was found, and the other five were off by 0.8 eV on average (about 80%).", "In a random 44 steps with a whole barrier, a harder search from another seed moved that by a mean 0.04 eV (3%), and lowered no highest saddle by over 0.05 eV, but in two it found only a barrier 0.3 or 0.5 eV (5 or 48%) higher. Of eight with a partial or stray path, it lowered one by 1.05 eV (75% of those barriers' mean). Of 11 with no barrier, it gave a saddle in one. ", "Energies are electronic ones, extrapolated to no smearing, with no zero-point, thermal or entropy terms and no spin–orbit coupling. They hold for this slab and coverage, and the slab's size wasn't varied for this case.", "A lower adsorbed form may still lie nearby. "], "doubts": ["This is the flat monohydride, whereas a wafer that was last cleaned in HF is rougher and richer in H."], "reacting_bonds": {"mechanism_searched": "The reacting Si atom gains F, and the Si atom from which it parts gains H. The proton goes by way of H₂O, which takes it and gives up one of its own.", "site_and_mechanism": "by a relay", "bonds_to_form": ["Si49–F82", "O84–H83", "Si52–H85"], "bonds_to_break": ["F82–H83", "O84–H85", "Si49–Si52"]}, "outcome": "One saddle was found on the path.", "values": [{"quantity": "barrier", "definition": "The energy of the saddle less that of the adsorbed complex. The path itself starts 0.18 eV above the latter, and no barrier between those two was calculated.", "eV": {"r²SCAN+rVV10": 1.05, "CCSD(T) on a cluster": 1.33, "HSE06-D3(BJ)": 1.09, "rev-vdW-DF2": 1.05, "RPBE": 1.24, "ωB97M-V": 1.22}, "agreement": "The slab's 4 methods with dispersion span 0.17 eV, or 16% of r²SCAN+rVV10's value.", "zero_point_term_to_add_eV": {"r²SCAN+rVV10": -0.02}}, {"quantity": "saddle's energy from the gas", "definition": "The energy of the saddle less that of the reactants apart. It's negative where the saddle lies below the gas's level.", "eV": {"r²SCAN+rVV10": 0.1, "CCSD(T) on a cluster": 0.52, "HSE06-D3(BJ)": 0.28, "rev-vdW-DF2": 0.21, "RPBE": 0.96, "ωB97M-V": 0.34}, "agreement": "The slab's 4 methods with dispersion agree on the sign, and span 0.24 eV. RPBE, without dispersion, has the same sign as r²SCAN+rVV10.", "zero_point_term_to_add_eV": {"r²SCAN+rVV10": 0.16}}, {"quantity": "reverse barrier", "definition": "The energy of the saddle less that of the path's end.", "eV": {"r²SCAN+rVV10": 2.28, "CCSD(T) on a cluster": 2.7, "HSE06-D3(BJ)": 2.22, "rev-vdW-DF2": 2.15, "RPBE": 2.21, "ωB97M-V": 2.58}, "agreement": "The slab's 4 methods with dispersion span 0.43 eV, or 19% of r²SCAN+rVV10's value.", "zero_point_term_to_add_eV": {"r²SCAN+rVV10": 0.06}}, {"quantity": "adsorption energy", "definition": "The energy of the adsorbed complex less that of the reactants apart. It's negative where the gas binds, before it reacts. Only places near the reacting sites were searched.", "eV": {"r²SCAN+rVV10": -0.95, "CCSD(T) on a cluster": -0.81, "HSE06-D3(BJ)": -0.81, "rev-vdW-DF2": -0.83, "RPBE": -0.28, "ωB97M-V": -0.87}, "agreement": "The slab's 4 methods with dispersion agree on the sign, and span 0.14 eV, or 15% of r²SCAN+rVV10's value. RPBE, without dispersion, has the same sign as r²SCAN+rVV10.", "zero_point_term_to_add_eV": {"r²SCAN+rVV10": 0.18}}, {"quantity": "reaction energy", "definition": "The energy of the products apart less that of the reactants apart. It's negative where the step releases energy. The surface after was relaxed from this path's end, and may not be in its lowest form.", "eV": {"r²SCAN+rVV10": -1.94, "CCSD(T) on a cluster": -1.95, "HSE06-D3(BJ)": -1.73, "rev-vdW-DF2": -1.74, "RPBE": -1.31, "ωB97M-V": -1.99}, "agreement": "The slab's 4 methods with dispersion agree on the sign, and span 0.26 eV, or 13% of r²SCAN+rVV10's value. RPBE, without dispersion, has the same sign as r²SCAN+rVV10.", "zero_point_term_to_add_eV": {"r²SCAN+rVV10": 0.04}}, {"quantity": "reaction energy before anything leaves", "definition": "The energy of the path's end less that of the reactants apart.", "eV": {"r²SCAN+rVV10": -2.17, "CCSD(T) on a cluster": -2.18, "HSE06-D3(BJ)": -1.93, "rev-vdW-DF2": -1.93, "RPBE": -1.24, "ωB97M-V": -2.23}, "agreement": "The slab's 4 methods with dispersion agree on the sign, and span 0.30 eV, or 14% of r²SCAN+rVV10's value. RPBE, without dispersion, has the same sign as r²SCAN+rVV10.", "zero_point_term_to_add_eV": {"r²SCAN+rVV10": 0.1}}, {"quantity": "desorption energy of what leaves", "definition": "The energy of the products apart less that of the path's end. It includes the surface's relaxation afterwards, and no barrier to it was searched for.", "eV": {"r²SCAN+rVV10": 0.24, "CCSD(T) on a cluster": 0.23, "HSE06-D3(BJ)": 0.2, "rev-vdW-DF2": 0.2, "RPBE": -0.07, "ωB97M-V": 0.24}, "agreement": "The slab's 4 methods with dispersion agree on the sign, and span 0.04 eV, or 17% of r²SCAN+rVV10's value. RPBE, without dispersion, has the opposite sign to r²SCAN+rVV10.", "zero_point_term_to_add_eV": {"r²SCAN+rVV10": -0.06}}], "rate_constants": {"about": "log₁₀ of rates in s⁻¹ over one saddle at one site, by harmonic transition-state theory. Each takes its method's energies, and r²SCAN+rVV10's quantum vibrations of the atoms that the zero-point terms cover, with those under 50 cm⁻¹ raised to that. The spread is that of the methods with dispersion. It isn't the whole error, since tunnelling, other paths, anharmonic motion and the other atoms' entropy are left out. None is given where a barrier is too low for the theory, or from a molecule that the method binds by under 3kT. They haven't been checked against measurements, and aren't rates of growth or etching.", "tables": [{"of": "From the adsorbed complex over the saddle. The molecule can desorb instead, so this doesn't rank gases by how readily they react.", "rates": [{"celsius": 25, "log10_per_second": {"r²SCAN+rVV10": -6.0, "CCSD(T) on a cluster": -10.7, "HSE06-D3(BJ)": -6.7, "rev-vdW-DF2": -6.0, "RPBE": -9.2, "ωB97M-V": -8.8}, "spread_in_decades": 4.7}, {"celsius": 250, "log10_per_second": {"r²SCAN+rVV10": 1.2, "CCSD(T) on a cluster": -1.4, "HSE06-D3(BJ)": 0.8, "rev-vdW-DF2": 1.2, "RPBE": null, "ωB97M-V": -0.4}, "spread_in_decades": 2.6}, {"celsius": 600, "log10_per_second": {"r²SCAN+rVV10": 5.0, "CCSD(T) on a cluster": 3.4, "HSE06-D3(BJ)": 4.7, "rev-vdW-DF2": 5.0, "RPBE": null, "ωB97M-V": 4.0}, "spread_in_decades": 1.6}]}, {"of": "Backwards from the path's end over the saddle. The molecule can desorb instead, so this doesn't rank gases by how readily they react.", "rates": [{"celsius": 25, "log10_per_second": {"r²SCAN+rVV10": -28.4, "CCSD(T) on a cluster": -35.6, "HSE06-D3(BJ)": -27.4, "rev-vdW-DF2": -26.2, "RPBE": null, "ωB97M-V": -33.5}, "spread_in_decades": 9.4}, {"celsius": 250, "log10_per_second": {"r²SCAN+rVV10": -11.8, "CCSD(T) on a cluster": -15.9, "HSE06-D3(BJ)": -11.2, "rev-vdW-DF2": -10.6, "RPBE": null, "ωB97M-V": -14.7}, "spread_in_decades": 5.3}]}]}, "notes": ["A separate search over sites and conformers found no product of this equation alone that lies more than 0.05 eV below this path's.", "HSE06-D3(BJ)'s values are less sure, since the program warned of the saddle (dispersion reference change)."], "states": {"about": "All of these are r²SCAN+rVV10's, unless a key names another method. An atom's number is its place in the cell, and a bonded neighbour is any atom within about 1.3 times the sum of the covalent radii, which at a saddle can be a mere contact. Energies count from the surface before the step, with any arriving gas far away. An imaginary wavenumber is from DFT's curvature along a direction that the optimiser's model gave, so its size is a lower limit. Stiff vibrations are the harmonic ones above 1300 cm⁻¹, of the atoms around the reacting bonds alone. Bader's charges are left out where their basins were doubtful, and on a slab with covalent bonds between like atoms, where their signs can mislead. Löwdin's are on another scale, and are too positive by the electrons that their orbitals miss, as their mean shows. A slab's gap and edges are those of the whole thin slab at its k-points, surface states and underside included, so they aren't the material's own. Those points omit Γ, so they can overstate even the slab's gap, and serve only to compare states. Where a molecule has no bound empty level, its LUMO is a state of its box. The dipole is the whole cell's, and is positive where its positive end is on top.", "in_order": [{"state": "the surface before the step", "is": "a minimum", "lengths_Å": {"Si49–Si52": 2.4}, "stiff_vibrations_per_cm": [2158], "bonded_neighbours_Å": {"Si49": "F81 1.60, O80 1.63, Si41 2.34, Si52 2.40", "Si52": "H75 1.49, Si44 2.35, Si43 2.36, Si49 2.40"}, "loewdin_charges_e": {"Si49": 1.18, "Si52": 0.07, "mean of all atoms": 0.04}, "gap_eV": {"r²SCAN+rVV10": 1.84, "HSE06-D3(BJ)": 2.27}, "band_edges_from_the_vacuum_eV": {"r²SCAN+rVV10": {"highest_filled": -5.54, "lowest_empty": -3.7}, "HSE06-D3(BJ)": {"highest_filled": -5.8, "lowest_empty": -3.52}}, "dipole_e_Å": -0.13}, {"state": "the first arriving gas", "is": "a molecule of HF", "lengths_Å": {"F82–H83": 0.92}, "stiff_vibrations_per_cm": [4095], "bonded_neighbours_Å": {"F82": "H83 0.92", "H83": "F82 0.92"}, "loewdin_charges_e": {"F82": -0.46, "H83": 0.53, "mean of all atoms": 0.04}, "homo_lumo_gap_eV": {"r²SCAN+rVV10": 9.73, "HSE06-D3(BJ)": 10.74}}, {"state": "the second arriving gas", "is": "a molecule of H₂O", "lengths_Å": {"O84–H85": 0.96}, "stiff_vibrations_per_cm": [1643, 3811, 3912], "bonded_neighbours_Å": {"O84": "H85 0.96, H86 0.96", "H85": "O84 0.96"}, "loewdin_charges_e": {"O84": -0.73, "H85": 0.43, "mean of all atoms": 0.04}, "homo_lumo_gap_eV": {"r²SCAN+rVV10": 7.22, "HSE06-D3(BJ)": 7.97}}, {"state": "the adsorbed complex", "is": "a minimum off the path, the lowest that was found with the gas whole, which may lie at another site", "energy_eV": -0.95, "lengths_Å": {"O84–H83": 1.56, "F82–H83": 0.97, "O84–H85": 0.96, "H86–O80": 2.1, "F82–Si52": 3.13}, "stiff_vibrations_per_cm": [1658, 2182, 3087, 3698, 3824], "bonded_neighbours_Å": {"Si52": "H75 1.49, Si44 2.35, Si43 2.37, Si49 2.40", "O80": "Si49 1.64, Si48 1.68", "F82": "H83 0.97", "H83": "F82 0.97", "O84": "H85 0.96, H86 0.97", "H85": "O84 0.96", "H86": "O84 0.97"}, "loewdin_charges_e": {"Si52": 0.11, "O80": -0.79, "F82": -0.5, "H83": 0.46, "O84": -0.65, "H85": 0.44, "H86": 0.41, "mean of all atoms": 0.04}, "gap_eV": {"r²SCAN+rVV10": 1.83, "HSE06-D3(BJ)": 2.27}, "dipole_e_Å": -0.07}, {"state": "the path's start", "is": "a minimum", "energy_eV": -0.77, "lengths_Å": {"Si49–F82": 3.01, "O84–H83": 1.58, "Si52–H85": 3.57, "F82–H83": 0.96, "O84–H85": 0.96, "Si49–Si52": 2.4}}, {"state": "the saddle", "is": "a saddle", "energy_eV": 0.1, "lengths_Å": {"Si49–F82": 1.7, "O84–H83": 1.03, "Si52–H85": 2.29, "F82–H83": 1.46, "O84–H85": 1.04, "Si49–Si52": 2.88}, "angles_deg": {"H83–F82–Si49": 123, "Si52–Si49–F82": 79, "F82–H83–O84": 162, "H85–O84–H83": 100, "O84–H85–Si52": 131, "Si49–Si52–H85": 89}, "imaginary_wavenumber_per_cm": 52, "stiff_vibrations_per_cm": [1575, 1668, 1754, 2438, 2750, 3498], "bonded_neighbours_Å": {"Si49": "O80 1.62, F81 1.63, F82 1.70, Si41 2.35, Si52 2.88", "Si52": "H75 1.57, Si44 2.33, Si43 2.36, Si49 2.88", "F82": "Si49 1.70", "H83": "O84 1.03", "O84": "H86 0.98, H83 1.03, H85 1.04", "H85": "O84 1.04"}, "loewdin_charges_e": {"Si49": 1.41, "Si52": -0.12, "F82": -0.47, "H83": 0.44, "O84": -0.49, "H85": 0.4, "mean of all atoms": 0.04}, "gap_eV": {"r²SCAN+rVV10": 1.72, "HSE06-D3(BJ)": 2.14}, "dipole_e_Å": 0.29}, {"state": "the path's end", "is": "a minimum", "energy_eV": -2.17, "lengths_Å": {"Si49–F82": 1.6, "O84–H83": 0.96, "Si52–H85": 1.48, "F82–H83": 2.15, "O84–H85": 2.58, "Si49–Si52": 4.24}, "stiff_vibrations_per_cm": [1642, 2167, 2276, 3771, 3876], "bonded_neighbours_Å": {"Si49": "F81 1.59, F82 1.60, O80 1.60, Si41 2.30", "Si52": "H85 1.48, H75 1.49, Si44 2.35, Si43 2.35", "F82": "Si49 1.60", "H83": "O84 0.96", "O84": "H86 0.96, H83 0.96", "H85": "Si52 1.48"}, "loewdin_charges_e": {"Si49": 1.6, "Si52": 0.28, "F82": -0.48, "H83": 0.41, "O84": -0.72, "H85": -0.06, "mean of all atoms": 0.04}, "gap_eV": {"r²SCAN+rVV10": 1.86, "HSE06-D3(BJ)": 2.31}, "dipole_e_Å": -0.03}, {"state": "the surface after the step", "is": "a minimum", "lengths_Å": {"Si49–F82": 1.59, "Si52–H85": 1.48, "Si49–Si52": 4.16}, "stiff_vibrations_per_cm": [2165, 2234], "bonded_neighbours_Å": {"Si49": "F82 1.59, F81 1.59, O80 1.61, Si41 2.30", "Si52": "H85 1.48, H75 1.49, Si43 2.34, Si44 2.35", "F82": "Si49 1.59", "H85": "Si52 1.48"}, "loewdin_charges_e": {"Si49": 1.62, "Si52": 0.27, "F82": -0.47, "H85": -0.04, "mean of all atoms": 0.04}, "gap_eV": {"r²SCAN+rVV10": 1.87, "HSE06-D3(BJ)": 2.31}, "band_edges_from_the_vacuum_eV": {"r²SCAN+rVV10": {"highest_filled": -5.56, "lowest_empty": -3.69}, "HSE06-D3(BJ)": {"highest_filled": -5.83, "lowest_empty": -3.52}}, "dipole_e_Å": -0.15}, {"state": "the leaving gas", "is": "a molecule of H₂O", "lengths_Å": {"O84–H83": 0.96}, "stiff_vibrations_per_cm": [1642, 3811, 3912], "bonded_neighbours_Å": {"H83": "O84 0.96", "O84": "H86 0.96, H83 0.96"}, "loewdin_charges_e": {"H83": 0.43, "O84": -0.73, "mean of all atoms": 0.04}, "homo_lumo_gap_eV": {"r²SCAN+rVV10": 7.22, "HSE06-D3(BJ)": 7.97}}]}, "structures": {"about": "Positions in Å of the reacting groups and the atoms that hold them, with the vacuum along +z. The minima and saddles are r²SCAN+rVV10's. The slab is periodic in its plane, so two bonded atoms may be printed a cell apart.", "the path's start": "Si41 4.23 6.76 13.72; Si43 4.00 1.46 13.78; Si44 6.77 4.15 13.70; Si49 3.59 5.09 15.25; Si52 5.05 3.20 14.99; H75 5.59 2.77 16.31; O80 2.02 4.79 14.97; F81 3.72 5.65 16.74; F82 2.78 2.82 17.05; H83 3.33 2.21 17.56; O84 4.25 1.15 18.27; H85 5.16 1.31 18.01; H86 4.03 0.29 17.92", "the saddle": "Si41 4.23 6.73 13.74; Si43 4.04 1.50 13.75; Si44 6.78 4.13 13.73; Si49 3.20 5.56 15.48; Si52 4.94 3.34 14.93; H75 5.55 2.65 16.20; O80 1.85 4.79 15.02; F81 2.62 6.94 16.12; F82 3.46 4.96 17.05; H83 3.36 3.55 17.40; O84 3.59 2.56 17.58; H85 4.45 2.48 17.00; H86 2.93 1.98 17.17", "the path's end": "Si41 4.23 6.86 13.67; Si43 4.01 1.39 13.77; Si44 6.77 4.12 13.74; Si49 2.99 6.00 15.41; Si52 5.54 2.63 15.07; H75 6.52 1.66 15.65; O80 2.00 4.81 15.01; F81 2.14 7.19 16.03; F82 3.85 5.48 16.65; H83 3.06 3.60 17.32; O84 2.72 2.70 17.38; H85 4.91 3.35 16.19; H86 1.92 2.77 17.92"}, "run_times": ["relaxations with the learned potential PET-MAD and D3(BJ) (81 atoms): 48 s on 8 vCPUs (AMD EPYC).", "r²SCAN+rVV10 relaxation, with the learned potential PET-MAD choosing the steps, 10 runs (81 to 86 atoms): 34 to 306 s each on 16 vCPUs (AMD EPYC, Intel Xeon).", "r²SCAN+rVV10 single point, with a search for lower electronic states, 13 runs (81 to 86 atoms): 56 to 186 s each on 16 vCPUs (AMD EPYC, Intel Xeon).", "search for the step's paths with the learned potential PET-MAD and D3(BJ) (86 atoms): 3,935 s on 16 vCPUs (AMD EPYC).", "starts for a second search with the learned potential PET-MAD and D3(BJ) (86 atoms): 249 s on 8 vCPUs (AMD EPYC).", "searches for saddles and their ends with a learned potential, and not DFT (86 atoms): 73 s on one shared H100.", "single points on a second search's paths with the learned potential PET-MAD and D3(BJ) (86 atoms): 74 s on 4 vCPUs (AMD EPYC).", "r²SCAN+rVV10 relaxation of a molecule in the DFT code, with the learned potential PET-MAD choosing the steps, 3 runs (2 to 3 atoms): 11 to 120 s each on 8 vCPUs (AMD EPYC, Intel Xeon).", "r²SCAN+rVV10 single point of a molecule in the DFT code, with a search for lower electronic states, 3 runs (2 to 3 atoms): 12 to 63 s each on 8 vCPUs (AMD EPYC, Intel Xeon).", "r²SCAN+rVV10 search for saddles and their ends in the DFT code, with the learned potential PET-MAD choosing the steps (86 atoms): 829 s on 16 vCPUs (AMD EPYC).", "search for the lowest product with the learned potential PET-MAD and D3(BJ), 2 runs (83 to 86 atoms): 136 to 215 s each on 16 vCPUs (AMD EPYC).", "first guesses at the step's saddles with the learned potential PET-MAD and D3(BJ) (83 atoms): 253 s on 16 vCPUs (AMD EPYC).", "relaxations with a learned potential, and not DFT (83 atoms): 40 s on one shared H100.", "checks of the proposed structures with the learned potential PET-MAD and D3(BJ) (83 atoms): 20 s on 8 vCPUs (AMD EPYC).", "rev-vdW-DF2 single point of a molecule in the DFT code, with a search for lower electronic states, 3 runs (2 to 3 atoms): 9 to 23 s each on 8 vCPUs (AMD EPYC, Intel Xeon).", "RPBE single point of a molecule in the DFT code, with a search for lower electronic states, 3 runs (2 to 3 atoms): 6 to 42 s each on 8 vCPUs (AMD EPYC, Intel Xeon).", "HSE06-D3(BJ) single point of a molecule in the DFT code, with a search for lower electronic states, 3 runs (2 to 3 atoms): 12 to 27 s each on 8 vCPUs (AMD EPYC, Intel Xeon).", "ωB97M-V single point of a molecule in the DFT code, with a search for lower electronic states, 3 runs (2 to 3 atoms): 30 to 70 s each on 8 vCPUs (AMD EPYC, Intel Xeon).", "rev-vdW-DF2 single point, with a search for lower electronic states (81 atoms): 67 s on 16 vCPUs (Intel Xeon).", "RPBE single point, with a search for lower electronic states (81 atoms): 32 s on 16 vCPUs (AMD EPYC).", "HSE06-D3(BJ) single point, with a search for lower electronic states (81 atoms): 571 s on 16 vCPUs (Intel Xeon).", "ωB97M-V single point, with a search for lower electronic states (81 atoms): 1,677 s on 16 vCPUs (Intel Xeon).", "rev-vdW-DF2 single points on 4 structures in the DFT code, with a search for lower electronic states (86 atoms): 498 s on 16 vCPUs (Intel Xeon).", "RPBE single points on 4 structures in the DFT code, with a search for lower electronic states (86 atoms): 127 s on 16 vCPUs (AMD EPYC).", "HSE06-D3(BJ) single points on 4 structures in the DFT code, with a search for lower electronic states (86 atoms): 3,680 s on 16 vCPUs (Intel Xeon).", "ωB97M-V single points on 4 structures in the DFT code, with a search for lower electronic states (86 atoms): 9,086 s on 16 vCPUs (Intel Xeon).", "r²SCAN+rVV10 force constants by finite differences in the DFT code, 5 runs (81 to 86 atoms): 535 to 838 s each on 16 vCPUs (AMD EPYC, Intel Xeon).", "r²SCAN+rVV10 force constants by finite differences in the DFT code, 3 runs (2 to 3 atoms): 25 to 61 s each on 8 vCPUs (AMD EPYC, Intel Xeon).", "search for adsorbed complexes with the learned potential PET-MAD and D3(BJ), 2 runs (86 atoms): 404 to 628 s each on 16 vCPUs (AMD EPYC).", "single points of a molecule or a capped cluster in HSE06-D3(BJ), ωB97M-V, r²SCAN+rVV10, in a triple-zeta basis, in the DFT code, 8 runs (2 to 24 atoms): 3 to 54 s each on 8 vCPUs (AMD EPYC, Intel Xeon).", "CCSD(T) of a molecule or a capped cluster in a triple-zeta basis, with MP2 in a quadruple-zeta one, in the DFT code, 2 runs (19 to 21 atoms): 107 to 137 s each on 16 vCPUs (AMD EPYC, Intel Xeon).", "CCSD(T) of a molecule or a capped cluster in a triple-zeta basis, with MP2 in a quadruple-zeta one, in the DFT code, 3 runs (2 to 3 atoms): 3 to 4 s each on 8 vCPUs (AMD EPYC).", "CCSD(T) of a molecule or a capped cluster in a triple-zeta basis, with MP2 in a quadruple-zeta one, in the DFT code, 3 runs (24 atoms): 60 to 453 s each on 32 vCPUs (AMD EPYC, Intel Xeon)."]}